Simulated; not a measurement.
{"formula": "NiRuRh2", "space_group": "P4/mmm", "property": "magnetic ground state among collinear orders", "method": {"name": "r²SCAN", "program": "dft", "known_error": "On metals of V to Ni other than oxides and halides in our tests, it told rightly whether a magnet has a net moment or is an antiferromagnet in 82 of 96, made strong magnets' net moments 14% too large on average, and gave moments to 13 of 22 that have no magnetic order. Its competing phases and elements may have used any of our builds. Put on one zero, their energies agreed within 0.13 meV per atom in nine of ten, but about one magnetic run in fifty ended in another state."}, "notes": ["The moments are spins alone, and a site's is that within a sphere whose radius is about 0.4 of its atom's shortest bond.", "Moments that are too large can reverse the polarisation's sign, as they do in iron.", "In our tests r²SCAN made most magnetic metals' net moments too large, a few by over half. A weak moment can be several times too large, and even a large one may not be real."], "caution": "Some of these results are doubtful; see the notes after them.", "values": {"magnetic_order": "ferromagnetic", "kind_of_order_is_decided_in_this_method": true, "net_moment_μB_per_formula_unit": 1.17, "magnetisation_T": 0.26, "site_moments_μB": {"Ni": 0.85, "Ru": -0.08, "Rh": 0.23}, "spin_polarisation_at_fermi_level_percent": -32, "list_of_orders": [{"order": "parallel spins", "energy_meV_per_magnetic_atom": 0}, {"order": "spins opposed in none of the Ni–Ni pairs at 2.66 Å, none at 3.77 Å and all at 7.31 Å", "energy_meV_per_magnetic_atom": 5.4}, {"order": "spins opposed in 1/4 of the Ni–Ni pairs at 2.66 Å, half at 3.77 Å and none at 7.31 Å (0.7 μB on Ni)", "energy_meV_per_magnetic_atom": 36}, {"order": "spins opposed in half of the Ni–Ni pairs at 2.66 Å, all at 3.77 Å and none at 7.31 Å (0.6 μB on Ni)", "energy_meV_per_magnetic_atom": 45}, {"order": "spins opposed in all of the Ni–Ni pairs at 2.66 Å, none at 3.77 Å and none at 7.31 Å (0.2 μB on Ni)", "energy_meV_per_magnetic_atom": 60}]}, "structure": {"cell": {"a": 2.665, "c": 7.306}, "sites": [["Ni", "1a", 0, 0, 0], ["Ru", "1b", 0, 0, 0.5], ["Rh", "2h", 0.5, 0.5, 0.2445]], "relaxed_in": "r²SCAN", "starting_structure": "a calculated one from the Alexandria database"}, "ground_state": {"method": "r²SCAN", "program": "dft", "energy_above_hull_meV_per_atom": 44}, "notes_on_the_results": {"notes": ["By their coarse meshes of k-points, the list's energies can be several meV off.", "The polarisation is averaged over about 0.1 eV, and is negative since it favours the minority spin.", "This is the lowest state found from ten collinear starts. The list's distances and energies, per Ni, are from rougher runs with fewer k-points, on the structure relaxed from parallel spins. With the two compared states relaxed and with the full k-points, the best other state lies 8.7 meV per Ni higher. The list leaves out further states, from +51 up."]}}